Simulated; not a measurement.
{"formula": "KAcPdO3", "space_group": "C2/m", "property": "orbital make-up of the electronic states", "method": {"name": "r²SCAN, with Löwdin's projections of the states", "program": "our DFT code", "known_error": "In our tests on 61 crystals, our DFT code and VASP agreed within 0.05 eV on a centre and 1 point on a share nine times in ten, but another choice of orbitals often changes a share by 10 to 60% of itself, and typically moves a centre by 0.1 eV, or by 0.3 for an early metal's d and 0.7 for a metal's p."}, "notes": ["Our DFT code projects the states on free atoms' orbitals, made orthogonal by Löwdin's method, and our own script averages over energy, so counts and shares are approximate.", "A shell's centre is the mean energy of the middle 80% of its filled states, over all its element's atoms, and its marks are the means around their 10% and 90% points. Its count includes its share of the bonds, so a formally empty shell has one too.", "What a shell has below the lowest energy that is counted, as in the 2s bands of N, O and F, is left out, so its count can be short.", "Energies are from the valence-band top, and states are counted down to −12 eV, or −17 for K 3p. A shell may have gaps between its marks, so its centre is a mean and needn't be a level. Weight in a distant band can pull a mark far out, and the centre too.", "The shares of the highest filled and the lowest empty state are means over any states that are degenerate with them. Those within 0.3 eV can differ, since a flatter band nearby can outweigh that state.", "The rest of the states lies in shells that aren't named, such as most elements' outer s, or in no orbital, as between the atoms. Most metals' empty p shells aren't projected on, so their neighbours' counts and shares take in part of that weight.", "The d shell of Ac is wide enough to take in part of the neighbours' states, so its weight in the filled states can be too high.", "The f shell of Ac is empty in the free atom, so its count is mixed in from other states, and its weight in the filled states depends much on the projection.", "r²SCAN puts the empty f levels of Ac too low, so their share of the lowest empty states can be too high.", "The values leave out spin–orbit coupling."], "caution": "The crystal's structure or ground state is in some doubt; see the notes after the results.", "structure": {"cell": {"a": 13.8, "b": 4.041, "c": 7.56, "beta": 106.54}, "sites": [["K", "4i", 0.1392, 0, 0.0664], ["Pd", "4i", 0.494, 0, 0.7332], ["Ac", "4i", 0.1507, 0, 0.5898], ["O", "4i", 0.0065, 0, 0.2976], ["O", "4i", 0.3375, 0, 0.6395], ["O", "4i", 0.3511, 0, 0.2023]], "relaxed_in": "r²SCAN", "starting_structure": "a calculated one from the Alexandria database"}, "values": {"filled_shells": {"K 3p": {"electrons_per_atom": 5.9, "centre_eV": -13.27, "lower_mark_eV": -13.5, "upper_mark_eV": -13.0}, "Pd 4d": {"electrons_per_atom": 8.5, "centre_eV": -2.52, "lower_mark_eV": -4.9, "upper_mark_eV": -0.6}, "Ac 6d": {"electrons_per_atom": 1.1, "centre_eV": -3.09, "lower_mark_eV": -4.8, "upper_mark_eV": -1.1}, "Ac 5f": {"electrons_per_atom": 0.4, "centre_eV": -2.48, "lower_mark_eV": -4.7, "upper_mark_eV": -0.8}, "O 2p": {"electrons_per_atom": 4.8, "centre_eV": -2.75, "lower_mark_eV": -4.9, "upper_mark_eV": -0.8}}, "shares_within_0.3_eV_of_the_valence_band_top_percent": {"O 2p": 52, "Pd 4d": 42, "Ac 6d": 1, "the rest": 4}, "shares_within_0.3_eV_of_the_conduction_band_bottom_percent": {"Pd 4d": 55, "O 2p": 25, "Ac 5f": 2, "Ac 6d": 2, "the rest": 16}, "shares_of_the_highest_filled_state_percent": {"O 2p": 52, "Pd 4d": 42, "Ac 6d": 1, "the rest": 4}, "shares_of_the_lowest_empty_state_percent": {"Pd 4d": 57, "O 2p": 21, "Ac 5f": 3, "Ac 6d": 1, "the rest": 18}}, "ground_state": {"method": "r²SCAN", "program": "our DFT code", "energy_above_hull_meV_per_atom": 0, "magnetic_order": "none"}, "notes_on_the_results": {"notes": ["The highest energy at which K 3p holds most of the states is −13.15 eV, with no empty range between that and the next filled states.", "The remaining notes are on the crystal's structure and ground state.", "In our tests on compounds of Rh, Ir, Pd, Pt or Au with oxygen or a halogen, so narrow a gap in r²SCAN was typically 45 to 65% narrower than HSE06's, which may itself be too wide."]}, "run_times": {"this_property": ["Our DFT code, r²SCAN single point with density of states (12 atoms, 256 k-points, 1,568-point k-mesh for the density of states): 51 s on 16 vCPUs (AMD EPYC)."]}}